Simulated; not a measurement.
{"formula": "Cr2CoNi3", "space_group": "P2/c", "property": "altermagnetism and spin splitting", "method": {"name": "r²SCAN", "program": "dft", "known_error": "Its classing of a given order agreed with a second analysis for all 137 antiferromagnets in our tests, so it is as sure as the calculated order and structure."}, "notes": ["The remaining notes are on the crystal's structure and ground state.", "r²SCAN puts the magnetic metals Cr, Fe and Co too low in energy beside many of their compounds, so one that has been made can seem unstable, most of all where that element is among its competing phases.", "r²SCAN can give a metal moments that are too large, or that the real one lacks, and can choose the wrong order.", "r²SCAN's large moments on Cr made several metals' volumes over 5% too large in our tests."], "structure": {"cell": {"a": 4.362, "b": 7.546, "c": 4.397, "beta": 110.03}, "sites": [["Cr", "2e", 0, 0.0912, 0.25], ["Cr", "2f", 0.5, 0.5921, 0.25], ["Co", "2e", 0, 0.746, 0.25], ["Ni", "2e", 0, 0.4185, 0.25], ["Ni", "2f", 0.5, 0.2491, 0.25], ["Ni", "2f", 0.5, 0.9203, 0.25]], "relaxed_in": "r²SCAN", "starting_structure": "a calculated one from the Alexandria database"}, "values": {"is_altermagnet": false, "largest_spin_moment_within_a_sphere_μB": 2.52}, "ground_state": {"method": "r²SCAN", "program": "dft", "energy_above_hull_meV_per_atom": 107, "magnetic_order": "antiferromagnetic"}, "notes_on_the_results": {"notes": ["In the calculated order, spins are opposed in all of the Co–Cr2 pairs at 2.47 Å and in all of the Co–Cr1 pairs at 2.52 Å. An element's sites are numbered as they come in the structure. The real crystal's pattern can be another.", "It isn't an altermagnet, since an inversion takes one spin's atoms to the other's, which makes the two spins' bands the same at every k-point. None of the orders that were searched is one."]}}